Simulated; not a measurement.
{"formula": "Y5ZnAl4", "space_group": "P4/mmm", "property": "electric field gradients and quadrupole couplings", "method": {"name": "r²SCAN", "program": "dft", "known_error": "In our tests on 74 crystals, 83 quadrupole couplings of various elements lay typically 10% from the measured ones, and within 25% four times in five, though small ones can be far off."}, "notes": ["The gradients are for atoms at rest. Vzz is the tensor's principal value of largest size. A coupling is the size of eQVzz/h, for the isotope's tabulated quadrupole moment Q (Stone, IAEA, INDC(NDS)-0833, 2021). A site's number counts its element's sites in the structure's order."], "caution": "Some of these results are doubtful; see the notes after them.", "values": {"sites": {"Y1": {"Vzz_1e21_V_per_m2": 0.0}, "Y2": {"Vzz_1e21_V_per_m2": -0.48, "asymmetry": 0.0}, "Y3": {"Vzz_1e21_V_per_m2": 0.42, "asymmetry": 0.0}, "Zn": {"Vzz_1e21_V_per_m2": 1.44, "asymmetry": 0.0, "isotope": "67Zn", "quadrupole_coupling_size_MHz": 4.25, "highest_NQR_line_MHz": 1.28}, "Al1": {"Vzz_1e21_V_per_m2": -0.09, "asymmetry": 0.0, "Vzz_axis": "along c", "isotope": "27Al", "quadrupole_coupling_size_MHz": 0.316, "highest_NQR_line_MHz": 0.095}, "Al2": {"Vzz_1e21_V_per_m2": -0.54, "asymmetry": 0.0, "Vzz_axis": "along c", "isotope": "27Al", "quadrupole_coupling_size_MHz": 1.9, "highest_NQR_line_MHz": 0.57}}}, "structure": {"cell": {"a": 3.586, "c": 18.076}, "sites": [["Y", "1a", 0, 0, 0], ["Y", "2g", 0, 0, 0.2008], ["Y", "2g", 0, 0, 0.403], ["Zn", "1d", 0.5, 0.5, 0.5], ["Al", "2h", 0.5, 0.5, 0.1002], ["Al", "2h", 0.5, 0.5, 0.3025]], "relaxed_in": "r²SCAN", "starting_structure": "a calculated one from the Alexandria database"}, "ground_state": {"method": "r²SCAN", "program": "dft", "energy_above_hull_meV_per_atom": 26, "magnetic_order": "none"}, "notes_on_the_results": {"notes": ["By Löwdin's projections, Al1's p orbital along the axis of Vzz holds 0.78 electrons, and the two across it 0.77 each on average; Al2's p orbital along the axis of Vzz holds 0.85 electrons, and the two across it 0.78 each on average. These counts move charge from anions to cations, so they compare only between sites with like neighbours, and to about 0.03 electron. In our tests an imbalance of under 0.2 electron followed the gradient poorly.", "At Y1, Vzz is under 0.005 in size, and is counted as zero.", "At Y2, Y3 and Zn, a coarser mesh of k-points may change the gradient by up to a quarter, or by 0.04 × 10²¹ V/m² where it is small."]}, "run_times": {"this_property": ["r²SCAN single point with electric field gradients (10 atoms, 1,734 k-points): 15 s on 16 vCPUs (AMD EPYC).", "r²SCAN single point with electric field gradients (10 atoms, 800 k-points): 24 s on 4 vCPUs (AMD EPYC).", "r²SCAN single point (10 atoms, 392 k-points): 24 s on 4 vCPUs (AMD EPYC).", "Together these used 7.2 vCPU-minutes."]}}